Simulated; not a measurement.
{"formula": "TaTe3", "space_group": "P2_1/m", "property": "band gap", "method": {"name": "HSE06, without phonons or spin–orbit coupling, but for the values that name the coupling", "program": "dft", "known_error": "In our tests HSE06 closed several narrow gaps, of up to 0.3 eV, and an optical one of 0.75 eV. A zero can also be false where the real crystal has a lower symmetry."}, "notes": ["The calculation keeps the crystal's symmetry, so it could miss a gap that needs orbitals or charges to order, or atoms to pair."], "values": {"band_gap_eV": 0.0, "band_gap_with_spin_orbit_eV": 0.0}, "structure": {"cell": {"a": 6.263, "b": 3.667, "c": 10.104, "beta": 102.95}, "sites": [["Ta", "2e", 0.2432, 0.25, 0.1802], ["Te", "2e", 0.4477, 0.25, 0.6766], ["Te", "2e", 0.7802, 0.25, 0.0369], ["Te", "2e", 0.9321, 0.25, 0.6611]], "relaxed_in": "r²SCAN+rVV10", "starting_structure": "a calculated one from the Alexandria database"}, "ground_state": {"method": "r²SCAN+rVV10", "program": "dft", "energy_above_hull_meV_per_atom": 58, "band_gap_eV": 0.0, "band_gap_with_spin_orbit_eV": 0.0, "magnetic_order": "none"}, "notes_on_the_results": {"notes": ["When HSE06 is made self-consistent with spin–orbit coupling, there is still no gap.", "The remaining notes are on the crystal's structure and ground state.", "Another structure of this formula, one built by analogy with a form of TaSe₃, in space group P2_1/m too but with its atoms arranged differently, lies 56 meV per atom below the crystal."]}, "run_times": {"this_property": ["HSE06 single point with band energies (8 atoms, 60 k-points, bands at 10 k-points): 25 s on 16 vCPUs (AMD EPYC).", "HSE06 single point (8 atoms, 60 k-points): 19 s on 16 vCPUs (AMD EPYC).", "r²SCAN+SOC single point with band energies (8 atoms, 140 k-points, with a search for the band edges over many further k-points): 23 s on 16 vCPUs (AMD EPYC).", "HSE06+SOC single point with band energies (8 atoms, 60 k-points, bands at 3 k-points): 2.0 min on 32 vCPUs (AMD EPYC).", "r²SCAN single point (8 atoms, 36 k-points): 5 s on 4 vCPUs (AMD EPYC).", "r²SCAN single point (8 atoms, 396 k-points): 10 s on 16 vCPUs (AMD EPYC).", "r²SCAN single point with band energies (8 atoms, 192 k-points, bands at 282 k-points): 12 s on 16 vCPUs (AMD EPYC).", "Together these used 89 vCPU-minutes."]}}